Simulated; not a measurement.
{"formula": "Ca2MnO4", "space_group": "I4/mmm", "property": "altermagnetism and spin splitting", "method": {"name": "r²SCAN+U (U = 1.7 eV on Mn)", "program": "dft", "known_error": "Its classing of a given order agreed with a second analysis for all 137 antiferromagnets in our tests, so it is as sure as the calculated order and structure."}, "notes": ["In the calculated order, spins are opposed in all of the Mn–Mn pairs at 3.69 Å and in none at 5.22 Å. The real crystal's pattern can be another.", "The remaining notes are on the crystal's structure and ground state.", "A real form can lie above another if it is made at high pressure or temperature. DFT can also misrank two forms, as r²SCAN puts rutile above anatase, and hcp Co above bcc.", "In our tests on oxides, the gap in r²SCAN with a U missed measured ones by 0.5 eV on average, and was about as often too wide as too narrow.", "r²SCAN+U can choose the wrong magnetic order, or give one to a crystal that really has none."], "caution": "The crystal's structure or ground state is in some doubt; see the notes after the results.", "structure": {"cell": {"a": 3.692, "c": 11.815}, "sites": [["Ca", "4e", 0, 0, 0.3547], ["Mn", "2a", 0, 0, 0], ["O", "4c", 0, 0.5, 0], ["O", "4e", 0, 0, 0.1628]], "relaxed_in": "r²SCAN+U (U = 1.7 eV on Mn)", "starting_structure": "a calculated one from the Materials Project"}, "values": {"is_altermagnet": false, "largest_spin_moment_within_a_sphere_μB": 2.47}, "measured": ["Measured: ordered moment 2 μB (tetragonal, for Mn, 4.2 K)."], "ground_state": {"method": "r²SCAN+U", "program": "dft", "energy_above_hull_meV_per_atom": 7, "magnetic_order": "antiferromagnetic"}, "notes_on_the_results": {"notes": ["It isn't an altermagnet, since a translation takes one spin's atoms to the other's, which makes the two spins' bands the same at every k-point. None of the orders that were searched is one.", "The remaining notes are on the crystal's structure and ground state.", "The crystal lies 7 meV per atom above another structure of this formula, one from the Materials Project in space group I4_1/acd."]}}